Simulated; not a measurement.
{"series": "Permittivity and gap: rutile TiO₂ with 2 Al for Ti and 1 O vacancy in 8 formula units, in the lowest arrangement found, as a (101) film strained towards the lattice of MoO₂", "what_changes": "the share of the misfit", "about": "These values are gathered from the members' own records, and the series may have further members that aren't given here. A pair of members is compared in the methods that have both. The methods disagree on it if two put it in opposite orders, each by more than any stated margin, and it's otherwise too close to tell if one is within that margin. Signs are counted likewise. A percentage is null where the mean size is within the margin. Agreement between methods doesn't show that they're right.", "quantities": [{"quantity": "1000 over the static permittivity normal to the film", "methods_and_checks": ["DFT in VASP at 0 K, in small ordered cells, from structures that the learned potential PET-MAD proposed. Each functional has its own relaxations. A ferroelectric cell's permittivity is that of one frozen domain. So a dopant or strain that makes it more polar can lower it here, and yet raise it at room temperature, by bringing the Curie point nearer. No such permittivity has a check against measurements. Of the checks against measurements that bear on such cells, r²SCAN+rVV10 passed 1 and missed 4, as the members' records say. It missed the check of changes with doping and alloying. A doped cell is one arrangement in one shape of cell, either of which can decide the sign of a change. Undoped rutile TiO₂ is much too soft here. Its permittivity in r²SCAN+rVV10 is about 270 along a and 440 along c, against a measured 90 and 167 at room temperature, and 115 and 251 at 4 K (Samara and Peercy). So it probably turns polar too readily with strain or dopants. In PBEsol even the stress-free crystal distorts, by its vibration at (½, ½, ¼), which the real one doesn't."], "members": [{"member": "0%", "note": "As the cell repeats, its added Al atoms form endless sheets of sites under 4.7 Å apart. By formal charges, its ions' shifts give a polarisation in µC/cm² of 12.4 in r²SCAN+rVV10, 13.7 in PBEsol and 11.5 in the LDA.", "r²SCAN+rVV10": 17.0, "PBEsol": 14.9, "LDA": 17.1}, {"member": "50%", "note": "As the cell repeats, its added Al atoms form endless sheets of sites under 4.7 Å apart. By formal charges, its ions' shifts give a polarisation in µC/cm² of 16.1 in r²SCAN+rVV10, 17.1 in PBEsol and 15 in the LDA. Since the film keeps the shear of its dopants' order, lengths in its plane differ by up to 1.3% in r²SCAN+rVV10 from those of an unsheared film on that electrode, whose permittivity could differ by tens of percent. Its own record lists a doubt.", "r²SCAN+rVV10": 16.1, "PBEsol": 14.0, "LDA": 16.2}, {"member": "100%", "note": "As the cell repeats, its added Al atoms form endless sheets of sites under 4.7 Å apart. By formal charges, its ions' shifts give a polarisation in µC/cm² of 20.8 in r²SCAN+rVV10, 21.5 in PBEsol and 19.5 in the LDA. Since the film keeps the shear of its dopants' order, lengths in its plane differ by up to 1.3% in r²SCAN+rVV10 from those of an unsheared film on that electrode, whose permittivity could differ by tens of percent. Its own record lists a doubt.", "r²SCAN+rVV10": 15.0, "PBEsol": 13.0, "LDA": 15.0}], "agreement": {"margin": 0.4, "all methods": {"on_each_member's_sign": {"agree": 3, "disagree": 0}, "on_each_pair's_order": {"agree": 3, "disagree": 0}}, "PBEsol against r²SCAN+rVV10": {"on_each_member's_sign": {"agree": 3, "disagree": 0}, "on_each_pair's_order": {"agree": 3, "disagree": 0}, "mean_difference": -2.07, "mean_absolute_difference_as_percent_of_the_mean_size": 12.9, "mean_absolute_difference_in_changes_between_members_as_percent_of_their_mean_size": 5.0}, "LDA against r²SCAN+rVV10": {"on_each_member's_sign": {"agree": 3, "disagree": 0}, "on_each_pair's_order": {"agree": 3, "disagree": 0}, "mean_difference": 0.0667, "mean_absolute_difference_as_percent_of_the_mean_size": 0.4, "mean_absolute_difference_in_changes_between_members_as_percent_of_their_mean_size": 5.0}}}, {"quantity": "1000 over the mean static permittivity", "methods_and_checks": ["DFT in VASP at 0 K, in small ordered cells, from structures that the learned potential PET-MAD proposed. Each functional has its own relaxations. A ferroelectric cell's permittivity is that of one frozen domain. So a dopant or strain that makes it more polar can lower it here, and yet raise it at room temperature, by bringing the Curie point nearer. No such permittivity has a check against measurements. Of the checks against measurements that bear on such cells, r²SCAN+rVV10 passed 1 and missed 4, as the members' records say. It missed the check of changes with doping and alloying. A doped cell is one arrangement in one shape of cell, either of which can decide the sign of a change. Undoped rutile TiO₂ is much too soft here. Its permittivity in r²SCAN+rVV10 is about 270 along a and 440 along c, against a measured 90 and 167 at room temperature, and 115 and 251 at 4 K (Samara and Peercy). So it probably turns polar too readily with strain or dopants. In PBEsol even the stress-free crystal distorts, by its vibration at (½, ½, ¼), which the real one doesn't."], "members": [{"member": "0%", "note": "As the cell repeats, its added Al atoms form endless sheets of sites under 4.7 Å apart. By formal charges, its ions' shifts give a polarisation in µC/cm² of 12.4 in r²SCAN+rVV10, 13.7 in PBEsol and 11.5 in the LDA.", "r²SCAN+rVV10": 23.8, "PBEsol": 22.1, "LDA": 23.1}, {"member": "50%", "note": "As the cell repeats, its added Al atoms form endless sheets of sites under 4.7 Å apart. By formal charges, its ions' shifts give a polarisation in µC/cm² of 16.1 in r²SCAN+rVV10, 17.1 in PBEsol and 15 in the LDA. Since the film keeps the shear of its dopants' order, lengths in its plane differ by up to 1.3% in r²SCAN+rVV10 from those of an unsheared film on that electrode, whose permittivity could differ by tens of percent. Its own record lists a doubt.", "r²SCAN+rVV10": 22.2, "PBEsol": 20.1, "LDA": 21.9}, {"member": "100%", "note": "As the cell repeats, its added Al atoms form endless sheets of sites under 4.7 Å apart. By formal charges, its ions' shifts give a polarisation in µC/cm² of 20.8 in r²SCAN+rVV10, 21.5 in PBEsol and 19.5 in the LDA. Since the film keeps the shear of its dopants' order, lengths in its plane differ by up to 1.3% in r²SCAN+rVV10 from those of an unsheared film on that electrode, whose permittivity could differ by tens of percent. Its own record lists a doubt.", "r²SCAN+rVV10": 16.6, "PBEsol": 15.3, "LDA": 17.6}], "agreement": {"margin": 0.4, "all methods": {"on_each_member's_sign": {"agree": 3, "disagree": 0}, "on_each_pair's_order": {"agree": 3, "disagree": 0}}, "PBEsol against r²SCAN+rVV10": {"on_each_member's_sign": {"agree": 3, "disagree": 0}, "on_each_pair's_order": {"agree": 3, "disagree": 0}, "mean_difference": -1.7, "mean_absolute_difference_as_percent_of_the_mean_size": 8.1, "mean_absolute_difference_in_changes_between_members_as_percent_of_their_mean_size": 11.1}, "LDA against r²SCAN+rVV10": {"on_each_member's_sign": {"agree": 3, "disagree": 0}, "on_each_pair's_order": {"agree": 3, "disagree": 0}, "mean_difference": 0.0, "mean_absolute_difference_as_percent_of_the_mean_size": 3.2, "mean_absolute_difference_in_changes_between_members_as_percent_of_their_mean_size": 23.6}}}, {"quantity": "the permittivity between fields of ±1 MV/cm normal to the film", "methods_and_checks": ["DFT in VASP at 0 K, in small ordered cells, from structures that the learned potential PET-MAD proposed. Each functional has its own relaxations. Of the checks against measurements that bear on such cells, r²SCAN+rVV10 passed none and missed 1, as the members' records say. A doped cell is one arrangement in one shape of cell, either of which can decide the sign of a change."], "members": [{"member": "0%", "note": "As the cell repeats, its added Al atoms form endless sheets of sites under 4.7 Å apart.", "r²SCAN+rVV10": 58.1, "PBEsol": 65.8, "LDA": 58.0}, {"member": "50%", "note": "As the cell repeats, its added Al atoms form endless sheets of sites under 4.7 Å apart. Since the film keeps the shear of its dopants' order, lengths in its plane differ by up to 1.3% in r²SCAN+rVV10 from those of an unsheared film on that electrode, whose permittivity could differ by tens of percent. Its own record lists a doubt.", "r²SCAN+rVV10": 61.4, "PBEsol": 70.1, "LDA": 60.6}, {"member": "100%", "note": "As the cell repeats, its added Al atoms form endless sheets of sites under 4.7 Å apart. Since the film keeps the shear of its dopants' order, lengths in its plane differ by up to 1.3% in r²SCAN+rVV10 from those of an unsheared film on that electrode, whose permittivity could differ by tens of percent. Its own record lists a doubt.", "r²SCAN+rVV10": 65.2, "PBEsol": 73.6, "LDA": 64.8}], "agreement": {"margin": 1.9, "all methods": {"on_each_member's_sign": {"agree": 3, "disagree": 0}, "on_each_pair's_order": {"agree": 3, "disagree": 0}}, "PBEsol against r²SCAN+rVV10": {"on_each_member's_sign": {"agree": 3, "disagree": 0}, "on_each_pair's_order": {"agree": 3, "disagree": 0}, "mean_difference": 8.27, "mean_absolute_difference_as_percent_of_the_mean_size": 13.4, "mean_absolute_difference_in_changes_between_members_as_percent_of_their_mean_size": 14.1}, "LDA against r²SCAN+rVV10": {"on_each_member's_sign": {"agree": 3, "disagree": 0}, "on_each_pair's_order": {"agree": 3, "disagree": 0}, "mean_difference": -0.433, "mean_absolute_difference_as_percent_of_the_mean_size": 0.7, "mean_absolute_difference_in_changes_between_members_as_percent_of_their_mean_size": 9.9}}}, {"quantity": "the gap, in eV", "methods_and_checks": ["DFT in VASP at 0 K, in small ordered cells, from structures that the learned potential PET-MAD proposed. Each functional has its own relaxations, but for the hybrids and any G₀W₀, which are on the r²SCAN+rVV10 structures. Of the checks against measurements that bear on such cells, HSE06 passed 1 and missed none, as the members' records say. A doped cell is one arrangement in one shape of cell, either of which can decide the sign of a change."], "members": [{"member": "0%", "note": "As the cell repeats, its added Al atoms form endless sheets of sites under 4.7 Å apart.", "r²SCAN+rVV10": 2.57, "PBEsol": 2.17, "LDA": 2.14, "HSE06": 3.8, "dielectric-dependent hybrid": 3.78}, {"member": "50%", "note": "As the cell repeats, its added Al atoms form endless sheets of sites under 4.7 Å apart. Since the film keeps the shear of its dopants' order, lengths in its plane differ by up to 1.3% in r²SCAN+rVV10 from those of an unsheared film on that electrode, whose permittivity could differ by tens of percent. Its own record lists a doubt.", "r²SCAN+rVV10": 2.56, "PBEsol": 2.18, "LDA": 2.13, "HSE06": 3.78, "dielectric-dependent hybrid": 3.82}, {"member": "100%", "note": "As the cell repeats, its added Al atoms form endless sheets of sites under 4.7 Å apart. Since the film keeps the shear of its dopants' order, lengths in its plane differ by up to 1.3% in r²SCAN+rVV10 from those of an unsheared film on that electrode, whose permittivity could differ by tens of percent. Its own record lists a doubt.", "r²SCAN+rVV10": 2.63, "PBEsol": 2.25, "LDA": 2.19, "HSE06": 3.85, "dielectric-dependent hybrid": 3.95}], "agreement": {"margin": 0.02, "all methods": {"on_each_member's_sign": {"agree": 3, "disagree": 0}, "on_each_pair's_order": {"agree": 2, "disagree": 0, "too_close_to_tell": 1}}, "PBEsol against r²SCAN+rVV10": {"on_each_member's_sign": {"agree": 3, "disagree": 0}, "on_each_pair's_order": {"agree": 2, "disagree": 0, "too_close_to_tell": 1}, "mean_difference": -0.387, "mean_absolute_difference_as_percent_of_the_mean_size": 14.9, "mean_absolute_difference_in_changes_between_members_as_percent_of_their_mean_size": 28.6}, "LDA against r²SCAN+rVV10": {"on_each_member's_sign": {"agree": 3, "disagree": 0}, "on_each_pair's_order": {"agree": 2, "disagree": 0, "too_close_to_tell": 1}, "mean_difference": -0.433, "mean_absolute_difference_as_percent_of_the_mean_size": 16.8, "mean_absolute_difference_in_changes_between_members_as_percent_of_their_mean_size": 14.3}, "HSE06 against r²SCAN+rVV10": {"on_each_member's_sign": {"agree": 3, "disagree": 0}, "on_each_pair's_order": {"agree": 2, "disagree": 0, "too_close_to_tell": 1}, "mean_difference": 1.22, "mean_absolute_difference_as_percent_of_the_mean_size": 47.3, "mean_absolute_difference_in_changes_between_members_as_percent_of_their_mean_size": 14.3}, "dielectric-dependent hybrid against r²SCAN+rVV10": {"on_each_member's_sign": {"agree": 3, "disagree": 0}, "on_each_pair's_order": {"agree": 2, "disagree": 0, "too_close_to_tell": 1}, "mean_difference": 1.26, "mean_absolute_difference_as_percent_of_the_mean_size": 48.8, "mean_absolute_difference_in_changes_between_members_as_percent_of_their_mean_size": 157.1}}}]}